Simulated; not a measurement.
{"formula": "Cs2HgSe2", "space_group": "Pbam", "property": "relaxed structure and ground state", "method": {"name": "B3LYP", "program": "dft", "in_general": "The crystal is relaxed with density functional theory in a plane-wave PAW code, using B3LYP, a hybrid functional that was fitted to molecules, with a fifth of exact exchange, with spin. DFT starts from a learned potential's guess (PET-MAD or PET-OMat) where that lies near the starting structure, and from the starting structure too where the guess goes far. A few collinear magnetic orders are tried wherever a moment survives, and the relaxation keeps the starting symmetry unless such an order lowers it. All this is at 0 K, for perfectly ordered crystals, without zero-point energy, spin–orbit coupling, a Hubbard U or long-range dispersion forces. Here r²SCAN relaxes each crystal first and searches its magnetic orders. B3LYP then relaxes it again on a coarser k-mesh, and its energy is corrected to the usual mesh by the change that r²SCAN shows between the two. In HSE06, where we tested it, that leaves an error of about 2 meV per atom in an insulator, and up to 20 in a metal. Where both functionals give a crystal no moments and a gap of over 0.15 eV, and r²SCAN shows that the coarser mesh displaces its structure, that is corrected in the same way."}, "values": {"volume_Å3_per_atom": 46.13, "density_g_per_cm3": 4.5, "formation_energy_eV_per_atom": -1.016, "band_gap_eV": 2.97, "least_direct_gap_eV": 2.98, "magnetic_order": "none"}, "structure": {"cell": {"a": 8.633, "b": 10.786, "c": 4.954}, "sites": [["Cs", "4g", 0.1144, 0.3354, 0], ["Hg", "2b", 0, 0, 0.5], ["Se", "4h", 0.2398, 0.5943, 0.5]], "relaxed_in": "B3LYP", "starting_structure": "a measured one from the Crystallography Open Database", "before_relaxation": {"space_group": "Pbam", "cell": {"a": 8.185, "b": 10.33, "c": 4.711}, "sites": [["Cs", "4g", 0.1078, 0.3331, 0], ["Hg", "2b", 0, 0, 0.5], ["Se", "4h", 0.2302, 0.5944, 0.5]]}}, "measured": ["Measured at 100 K: a = 8.185 Å, b = 10.330 Å and c = 4.711 Å (Donsbach and Dehnen, Inorganic Chemistry Frontiers, 2016; COD 4349600). The relaxed volume is 15.8% larger. In the measured cell, the relaxed fractional coordinates put every atom within 0.08 Å of its measured place."], "notes_on_the_results": {"notes": ["Relaxed Cs₂HgSe₂: space group Pbam, 10 atoms in the primitive cell, 46.13 Å³ per atom, 4.50 g/cm³", "Neighbours: Cs has 6 Se (2 at 3.81, 2 at 3.89 and 2 at 4.01 Å) [CsSe₆ trigonal prism]. Hg has 2 Se at 2.47 Å (180° apart). Se has 1 Hg at 2.47 Å and 6 Cs (2 at 3.81, 2 at 3.89 and 2 at 4.01 Å).", "Formation energy: −1.016 eV per atom, from bcc Cs (space group Im-3m), solid Hg (space group R-3m) and trigonal Se (space group P3_121).", "Magnetism: no moments.", "r²SCAN had relaxed the crystal to 41.80 Å³ per atom.", "Band gap (B3LYP): 2.97 eV, indirect, from the zone-boundary point k = (0.5, 0, 0) to Γ. The least direct gap is 2.98 eV, at Γ. On this structure r²SCAN's gap is 2.11 eV, and direct. Here k is in the reciprocal axes of the conventional cell."]}, "run_times": {"this_calculation": ["r²SCAN single point, 3 runs (10 atoms): from 9 s (16 k-points) to 16 s (96 k-points) on 4 vCPUs (AMD EPYC), summing to 41 s.", "r²SCAN relaxation (10 atoms, 45 k-points, 6 steps): 17 s on 4 vCPUs (AMD EPYC).", "r²SCAN relaxation (10 atoms, 96 k-points, 2 steps): 20 s on 16 vCPUs (Intel Xeon).", "B3LYP relaxation (10 atoms, 16 k-points, 5 steps): 74 s on 16 vCPUs (Intel Xeon).", "r²SCAN single point with band energies (10 atoms, 24 k-points, bands at 57 k-points): 13 s on 16 vCPUs (Intel Xeon).", "r²SCAN single point with band energies (10 atoms, 24 k-points, bands at 8 k-points): 9 s on 4 vCPUs (AMD EPYC).", "B3LYP single point with band energies (10 atoms, 45 k-points, bands at 3 k-points): 36 s on 32 vCPUs (AMD EPYC).", "Together these used 52 vCPU-minutes."]}}